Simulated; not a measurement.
{"step": "CH3NH* → CH2NH* + H*", "face": "NiSi₂(111)", "about": "Part of a network of reactions for the thermal atomic layer deposition of NiSi2 on itself. The slab was cut from the crystal at rev-vdW-DF2's lattice (a = 5.437 Å), and is 10.9 Å thick, with its lowest 50% of atoms held and Si outermost. In rev-vdW-DF2 it had the lowest surface energy of 18 endings of 9 low-index faces that aren't polar, each in its smallest cell, at chemical potentials midway between those of the film's equilibria with its two neighbouring solids. In rev-vdW-DF2's tests of this slab with Cl, CO and an adatom, a finer k-mesh than the energies' moved an energy of adsorption by up to 0.02 eV (2.5%), a wider cell (where the site was the same) by 0.009 eV (1.1%), and more held layers by 0.01 eV (1.2%), where the percentages are of those energies' mean size.", "method": "Plane-wave PAW DFT in our DFT code. rev-vdW-DF2 made the structures and vibrations, from starts that learned potentials proposed, and r²SCAN+rVV10, optB88-vdW and RPBE are single points on those structures. optB88-vdW is close kin to rev-vdW-DF2, so their agreement shows little, and RPBE has no dispersion, so it binds large fragments too weakly. A star marks what is adsorbed. Each fragment is alone in its cell on a clean face, where a film that grows is crowded and rough. Energies are electronic, with no zero-point energy unless they say so. The slab is Ni36Si72, with its lowest 54 atoms held, in a cell of 1.15 nm² by 27.5 Å, with a dipole correction. Its k-mesh is 2×2 shifted for structures and 3×3 shifted for energies, which are extrapolated from a Gaussian smearing of 0.2 eV. Each energy had a search for lower electronic states. rev-vdW-DF2's also tested for a magnet, and the other methods have spin only where it found one. Wavenumbers are with the slab held still, so by the reduced mass the stretch of a bond to one of its atoms is too low, by up to about half where that atom is much the lighter. Reactants and products are each at their lowest found, and apart, from runs that aren't among those timed here. Atoms count as bonded within 1.22 times the sum of their covalent radii plus 0.1 Å, and hollows of different stacking aren't told apart.", "search": "The learned potential PET-MAD began 18 scans and 40 guesses with the bonds half made, and refined the lowest, which it also tried at 24 other places. Another learned potential climbed from 32 copies of the lowest tops. DFT tried 2 of the lowest paths, and a lower one may exist. Moves between sites and conformers are taken to be faster than the step. One calculator jumped between all these structures, which is the likely cause of any warning on its trajectory's energy.", "known_errors": ["Against 15 barriers of small molecules on Ru, Rh, Ir and NiAl, derived from measurements (three are those of functionals that match molecular beams, one of them RPBE), the mean absolute error was 0.41 eV (46% of the mean size) in rev-vdW-DF2, 0.50 (55%) in r²SCAN+rVV10, 0.35 (39%) in optB88-vdW and 0.16 (18%) in RPBE. On average rev-vdW-DF2 put the 7 from the gas 0.56 eV (77%) too low, the 5 splittings on the surface 0.29 eV (31%) too low and the 3 recombinations 0.28 eV (22%) too high. In rev-vdW-DF2, 29 differences between them of over 0.2 eV (0.87 on average) were 58% off, and 86% had the right sign. So rev-vdW-DF2 missed our pass mark (0.2 eV and 25%, with differences under 50% off and 85% right in sign). RPBE met it. Trends between faces are barely tested. No measured case had a halogen, a precursor or a large ligand, or was on Mo or a silicide.", "A random 162 steps were searched again on PET-MAD alone, about three times as hard and from another seed. In rev-vdW-DF2 its top was over 0.1 eV lower (about 14% of a typical barrier) in 24, and that much higher in 11. Only 10 of the lower ones were converged saddles that lead to the products, and those were at most 0.5 eV lower.", "As a test of the program alone, VASP made r²SCAN+rVV10 single points on the same structures for 1099 steps of smaller fragments without spin. Its barriers differed from our DFT code's by a mean 0.004 eV (0.6% of their mean size), and by at most 0.03."], "outcome": "The top is a saddle that was converged on DFT's forces, with a negative curvature along its mode. DFT relaxations from its two sides gave the structures before and after it. Those could stop at 0.05 eV/Å, so either may be a shelf and no true minimum.", "top_above_the_reactants_eV": {"rev-vdW-DF2": 1.04, "r²SCAN+rVV10": 1.09, "optB88-vdW": 1.06, "RPBE": 1.13, "range": "0.09 eV, 8% of their mean size (0.05 eV without RPBE)"}, "reaction_energy_eV": {"rev-vdW-DF2": 0.64, "r²SCAN+rVV10": 0.65, "optB88-vdW": 0.62, "RPBE": 0.75, "range": "0.13 eV, 20% of their mean size (0.03 eV without RPBE)", "signs": "agree"}, "rates": {"about": "By transition-state theory, at kT/h over the highest in free energy of the top and the two sides, with no tunnelling, diffusion or count of equivalent paths. Where two fragments meet, a constant is per site, and is to be multiplied by both coverages. The adsorbate's atoms vibrate harmonically on a rigid slab, with imaginary modes and those under 50 cm⁻¹ raised to that, which understates the entropy of what is loosely bound.", "°C": [200, 300, 400], "forward": {"rev-vdW-DF2_zero_point_change_to_the_top_eV": -0.13, "rev-vdW-DF2_prefactor_over_the_top_at_300_°C_per_s": "6.1e+11", "log10_rate_constant_per_s": {"rev-vdW-DF2": [2.1, 3.8, 5.0], "r²SCAN+rVV10": [1.5, 3.3, 4.6], "optB88-vdW": [1.9, 3.6, 4.8], "RPBE": [1.1, 3.0, 4.3], "range": [1.0, 0.8, 0.7], "range_without_RPBE": [0.6, 0.5, 0.4]}}, "backward": {"rev-vdW-DF2_zero_point_change_to_the_top_eV": -0.02, "rev-vdW-DF2_prefactor_over_the_top_at_300_°C_per_s": "8.7e+12", "log10_rate_constant_per_s": {"rev-vdW-DF2": [8.9, 9.6, 10.1], "r²SCAN+rVV10": [8.4, 9.3, 9.8], "optB88-vdW": [8.4, 9.2, 9.8], "RPBE": [9.1, 9.8, 10.3], "range": [0.7, 0.6, 0.5], "range_without_RPBE": [0.5, 0.4, 0.3]}}}, "in_rev-vdW-DF2": {"apart": {"CH3NH*": "N to 1 Si", "CH2NH*": "C to 1 Si; N to 1 Si", "H*": "H to 1 Si"}, "along_the_path": {"before": {"eV_against_the_top_on_the_structures_mesh": -1.02, "parting_C1–H4_Å": 1.1, "bonded": "N to 1 Si"}, "top": {"eV_against_the_top_on_the_structures_mesh": 0.0, "parting_C1–H4_Å": 1.93, "bonded": "H to 1 Si; N to 1 Si"}, "after": {"eV_against_the_top_on_the_structures_mesh": -0.04, "parting_C1–H4_Å": 3.06, "bonded": "H to 1 Si; N to 1 Si"}}, "at_the_top": {"bonds_to_the_slab_Å": {"H4–Si(s)": [1.58], "N5–Si(s)": [1.84]}, "own_bonds_Å": {"C1–H2": 1.09, "C1–H3": 1.09, "C1–N5": 1.32, "N5–H6": 1.03}, "bader_charge_e": -0.84, "bader_charges_e": {"C1": 0.53, "H2": 0.07, "H3": 0.08, "H4": -0.51, "N5": -1.41, "H6": 0.39}, "work_function_eV": {"clean": 4.74, "with_it": 4.04}, "largest_move_of_a_slab_atom_Å": 0.15, "wavenumbers_cm-1": "300i 113 186 261 352 443 527 681 830 925 1068 1298 1364 1464 1566 3016 3142 3365", "structure_Å": "C1 0.00 0.00 2.37; H2 0.51 0.16 3.32; H3 -0.81 0.66 2.07; H4 1.18 1.27 1.52; N5 0.14 -1.15 1.73; H6 0.85 -1.79 2.12; Si(s) 1.53 1.68 0.03; Si(s) -0.34 -1.54 0.00"}}, "run_times": ["a search for a fragment's poses with the learned potential PET-MAD (114 atoms): 239 s on 16 vCPUs (AMD EPYC).", "a search for a step's saddles with the learned potential PET-MAD (114 atoms): 1,020 s on 16 vCPUs (AMD EPYC).", "rev-vdW-DF2 search for a saddle and its ends in our DFT code, with the learned potential PET-MAD choosing the steps (114 atoms): 918 s on 16 vCPUs (AMD EPYC).", "rev-vdW-DF2 relaxation of a slab in our DFT code (108 atoms): 33 s on 16 vCPUs (AMD EPYC).", "rev-vdW-DF2 single point on a slab in our DFT code, with a search for lower electronic states, 3 runs (108 to 114 atoms): 26 to 305 s each on 16 vCPUs (AMD EPYC).", "r²SCAN+rVV10 single point on a slab in our DFT code, with a search for lower electronic states, 2 runs (108 to 114 atoms): 128 to 148 s each on 16 vCPUs (AMD EPYC).", "optB88-vdW single point on a slab in our DFT code, with a search for lower electronic states, 2 runs (108 to 114 atoms): 47 to 66 s each on 16 vCPUs (AMD EPYC).", "RPBE single point on a slab in our DFT code, with a search for lower electronic states, 2 runs (108 to 114 atoms): 45 to 54 s each on 16 vCPUs (AMD EPYC).", "searches for saddles and their ends with a learned potential, and not DFT (114 atoms): 20 s on one shared H100.", "rev-vdW-DF2 force constants of an adsorbate by finite differences in our DFT code (114 atoms): 776 s on 16 vCPUs (AMD EPYC)."]}